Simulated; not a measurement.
{"formula": "Na3Ag2HP4O14", "space_group": "P-1", "property": "altermagnetism and spin splitting", "method": {"name": "r²SCAN", "program": "dft", "known_error": "Its classing of a given order agreed with a second analysis for all 137 antiferromagnets in our tests, so it is as sure as the calculated order and structure."}, "notes": ["The remaining notes are on the crystal's structure and ground state.", "r²SCAN can choose the wrong magnetic order, or give one to a crystal that really has none."], "caution": "The crystal's structure or ground state is in some doubt; see the notes after the results.", "values": {"is_altermagnet": false, "largest_spin_moment_within_a_sphere_μB": 0.48}, "structure": {"cell": {"a": 5.269, "b": 5.324, "c": 12.977, "alpha": 94.72, "beta": 97.23, "gamma": 119.26}, "sites": [["Na", "1a", 0, 0, 0], ["Na", "2i", 0.3413, 0.1805, 0.5315], ["Ag", "2i", 0.2613, 0.052, 0.2676], ["H", "1c", 0, 0.5, 0], ["P", "2i", 0.0567, 0.5639, 0.6427], ["P", "2i", 0.2567, 0.5718, 0.8635], ["O", "2i", 0.021, 0.2284, 0.4044], ["O", "2i", 0.0976, 0.6537, 0.7686], ["O", "2i", 0.1201, 0.2411, 0.846], ["O", "2i", 0.1922, 0.7572, 0.3858], ["O", "2i", 0.1885, 0.6828, 0.9623], ["O", "2i", 0.3553, 0.6016, 0.6235], ["O", "2i", 0.4135, 0.2721, 0.1375]], "relaxed_in": "r²SCAN", "starting_structure": "a calculated one from the Open Quantum Materials Database"}, "ground_state": {"method": "r²SCAN", "program": "dft", "energy_above_hull_meV_per_atom": 12, "magnetic_order": "antiferromagnetic"}, "notes_on_the_results": {"notes": ["In the calculated order, spins are parallel out to 5.27 Å, and opposed in all of the Ag–Ag pairs at 5.32 Å and in all at 5.36 Å. The real crystal's pattern can be another.", "It isn't an altermagnet, since a translation takes one spin's atoms to the other's, which makes the two spins' bands the same at every k-point. None of the orders that were searched is one.", "The remaining notes are on the crystal's structure and ground state.", "Without a U, the gap in r²SCAN of a compound with moments on an open d shell can be several times too narrow."]}}